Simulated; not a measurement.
{"formula": "Ba4CaS5", "space_group": "R-3m", "property": "surface energy and band edges", "of": {"face": "(1 0 -1 7)", "termination": "half a plane of S, with Ba at 0.31 Å, S at 0.62 Å, Ba at 0.93 Å, S at 1.24 Å and Ca at 1.71 Å beneath it as cut"}, "method": {"name": "r²SCAN+rVV10 on a slab, with HSE06 for the band edges that are marked so", "program": "dft", "known_error": "In our tests on ten faces, ionisation energies were on average 0.4 eV off in HSE06 and 0.8 in r²SCAN, and up to 1.1 and 1.7 too low (MgO), and seven faces' affinities 0.3 and 0.4 eV off on average, and up to 0.9 and 1.2; the surface energy is untested."}, "notes": ["The band edges are the crystal's own, and leave out the face's states in the gap.", "The cut leaves half of one plane on each side, and a face that ends in a whole plane can have very different values.", "The cut breaks 10.1 Ba–S (3.17 Å) and 2.2 Ca–S (2.96 Å) bonds per nm², for the two new faces together.", "The slab is bare and stoichiometric. A learned potential (PET-OMat) chose its cut and starting positions, from which r²SCAN+rVV10 relaxed it, with its middle held. A reconstruction may have been missed.", "The remaining notes are on the crystal's structure and ground state.", "The gap in r²SCAN+rVV10 is typically 20 to 30% too narrow, by our tests."], "values": {"surface_energy_J_per_m2": 0.62, "ionisation_energy_eV": 4.76, "electron_affinity_eV": 2.34, "ionisation_energy_hse06_eV": 5.09, "electron_affinity_hse06_eV": 2.07, "gap_at_face_eV": 1.99, "filled_surface_states_above_valence_top_eV": 0.42, "tensile_surface_stress_averaged_over_directions_N_per_m": 0.5, "outer_atoms_move_out_from_slab_middle_A": {"S": 0.05}}, "structure": {"cell": {"a": 4.413, "c": 54.338}, "sites": [["Ba", "6c", 0, 0, 0.2014], ["Ba", "6c", 0, 0, 0.3959], ["Ca", "3a", 0, 0, 0], ["S", "3b", 0, 0, 0.5], ["S", "6c", 0, 0, 0.0973], ["S", "6c", 0, 0, 0.3054]], "relaxed_in": "r²SCAN+rVV10", "starting_structure": "a calculated one from the Alexandria database", "slab": {"atoms": 100, "thickness_A": 17.1, "surface_cell": {"a": 8.83, "b": 20.31, "gamma": 96.2}}}, "ground_state": {"method": "r²SCAN+rVV10", "program": "dft", "energy_above_hull_meV_per_atom": 33, "magnetic_order": "none"}, "notes_on_the_results": {"notes": ["Another cut of this face gives 0.61 J/m²."]}, "run_times": {"this_property": ["The learned potential PET-OMat, first guess at the structure, which DFT may not use (10 atoms): 8 s on 4 vCPUs (Intel Xeon).", "The learned potential PET-OMat, screening and relaxations of candidate slabs, 3 runs (at most 128 atoms): from 35 s (1 face) to 3.5 min (14 faces) on 16 vCPUs (Intel Xeon), summing to 5.2 min.", "r²SCAN+rVV10 relaxation in a fixed cell, 10 runs (cell with vacuum): from 19 s (30 atoms, 4 k-points, 5 steps) to 75 s (100 atoms, 2 k-points, 5 steps) on 16 vCPUs, summing to 6.9 min.", "r²SCAN+rVV10 single point, 15 runs: from 10 s (20 atoms, 42 k-points) to 92 s (100 atoms, 6 k-points, cell with vacuum) on 16 vCPUs, summing to 7.7 min.", "r²SCAN+rVV10 single point, 4 runs: from 13 s (10 atoms, 40 k-points) to 43 s (30 atoms, 3 k-points, cell with vacuum) on 4 vCPUs (Intel Xeon), summing to 95 s.", "r²SCAN+rVV10 single point with band energies, 5 runs (cell with vacuum): from 89 s (60 atoms, 5 k-points, bands at 15 k-points) to 3.8 min (100 atoms, 6 k-points, bands at 11 k-points) on 16 vCPUs, summing to 12 min.", "r²SCAN+rVV10 single point with band energies (10 atoms, 25 k-points, bands at 1 k-point): 8 s on 4 vCPUs (Intel Xeon).", "HSE06 single point with band energies (10 atoms, 25 k-points, bands at 1 k-point): 10 s on 16 vCPUs (AMD EPYC).", "HSE06 single point, 5 runs (cell with vacuum): from 41 s (30 atoms, 3 k-points) to 2.2 min (60 atoms, 2 k-points) on 16 vCPUs, summing to 6.8 min.", "Together these used 11 vCPU-hours.", "These runs were for 5 cuts of its faces together."]}}